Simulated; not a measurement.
{"formula": "Zn2O(SO4)", "space_group": "C2/m", "property": "electronic permittivity and Born charges", "method": {"name": "HSE06 perturbation theory, with the ions held, on the structure from r²SCAN", "program": "dft", "known_error": "In our tests of HSE06 on 19 crystals without moments, the electronic permittivity was typically 2% from the measured one, and at worst 35% too low."}, "notes": ["The indices and the reflectance, at normal incidence, hold well below the gap and above the vibrations, and the polarisability is by Clausius and Mossotti's relation. A single permittivity is a mean over directions, and the single index and the reflectance follow from the mean electronic permittivity. The principal indices are listed lowest first, and the birefringence is their spread.", "Tensors have x along a and y in the plane of a and b, and a Born tensor is that of the atom at its site's listed position, with a row for each direction of the field. An element's sites are numbered in the structure's order.", "The remaining notes are on the crystal's structure and ground state.", "The gap in r²SCAN is typically 20 to 30% too narrow, by our tests."], "caution": "Some of these results are doubtful; see the notes after them.", "values": {"electronic_permittivity": 2.77, "refractive_index": 1.66, "principal_refractive_indices": [1.629, 1.673, 1.69], "birefringence": 0.061, "reflectance_below_the_gap": 0.062, "electronic_polarisability_Å3_per_formula_unit": 8.81, "electronic_permittivity_tensor": [[2.72, 0, 0.07], [0, 2.86, 0], [0.07, 0, 2.73]], "born_charges_e": [{"site": "Zn1", "mean": 2.22, "tensor": [[2.46, -0.02, 0.13], [0, 2.34, -0.15], [0.08, 0.08, 1.86]]}, {"site": "Zn2", "mean": 2.28, "tensor": [[1.95, 0, 0.28], [0, 2.44, 0], [0.32, 0, 2.46]]}, {"site": "S", "mean": 3.85, "tensor": [[3.51, 0, -0.05], [0, 3.89, 0], [-0.02, 0, 4.14]]}, {"site": "O1", "mean": -1.79, "tensor": [[-2.02, 0, -0.05], [0, -1.8, 0], [0.11, 0, -1.54]]}, {"site": "O2", "mean": -1.6, "tensor": [[-0.96, 0, -0.4], [0, -0.96, 0], [-0.53, 0, -2.88]]}, {"site": "O3", "mean": -1.6, "tensor": [[-2.04, 0, 0.84], [0, -1.23, 0], [0.81, 0, -1.53]]}, {"site": "O4", "mean": -1.68, "tensor": [[-1.45, 0.49, -0.38], [0.52, -2.34, 0.49], [-0.39, 0.4, -1.26]]}]}, "structure": {"cell": {"a": 9.685, "b": 6.172, "c": 7.626, "beta": 119.27}, "sites": [["Zn", "4e", 0.25, 0.25, 0], ["Zn", "4i", 0.0718, 0, 0.2184], ["S", "4i", 0.3886, 0, 0.6877], ["O", "4i", 0.1539, 0, 0.0294], ["O", "4i", 0.2811, 0, 0.4711], ["O", "4i", 0.3023, 0, 0.8028], ["O", "8j", -0.006, 0.3058, 0.7433]], "relaxed_in": "r²SCAN", "starting_structure": "a calculated one from the Open Quantum Materials Database"}, "ground_state": {"method": "r²SCAN", "program": "dft", "energy_above_hull_meV_per_atom": 14, "magnetic_order": "none"}, "notes_on_the_results": {"notes": ["The structure's stability wasn't tested in HSE06. In r²SCAN a vibration at Γ is imaginary, at 25i cm⁻¹."]}, "run_times": {"this_property": ["HSE06 single point (16 atoms, 16 k-points): 17 s on 16 vCPUs (Intel Xeon).", "HSE06 DFPT permittivity and Born charges with their ground state (16 atoms, 16 k-points, further k-points of its own for the field's response): 31 s on 16 vCPUs (AMD EPYC).", "Together these used 13 vCPU-minutes."]}}